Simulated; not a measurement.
{"formula": "Ti3NbMn", "space_group": "C2/m", "property": "plasma frequency and Fermi velocity", "method": {"name": "r²SCAN", "program": "The DFT code and BoltzTraP2 26.3.1", "known_error": "In our tests on 28 metals, its plasma frequencies missed the measured ones by 13% in the median and were mostly too high, most of all in the magnets Fe and FeSn, at 1.7 and 2.6 times the measured."}, "notes": ["BoltzTraP2 interpolated the bands from 1301 irreducible k-points. The sums over the Fermi surface are at 300 K, without spin–orbit coupling. The plasma frequency is Drude's, unscreened. All electrons are taken to have one mean free path λ, which isn't calculated. Correlations that make electrons heavier are left out.", "These are the figures of the magnetic order that is given, and can change much with that order.", "The remaining notes are on the crystal's structure and ground state.", "r²SCAN can give a metal moments that are too large, or that the real one lacks, and can choose the wrong order."], "structure": {"cell": {"a": 12.55, "b": 5.382, "c": 5.054, "beta": 107.11}, "sites": [["Ti", "4i", 0.2021, 0, 0.4326], ["Ti", "8j", 0.1402, 0.2532, 0.8776], ["Nb", "4i", 0.4324, 0, 0.6869], ["Mn", "2a", 0, 0, 0], ["Mn", "2c", 0, 0, 0.5]], "relaxed_in": "r²SCAN", "starting_structure": "a calculated one from the Alexandria database"}, "values": {"plasma_frequency_eV": 1.78, "rms_fermi_velocity_1e5_m_per_s": 1.46, "resistivity_times_mean_free_path_1e-16_ohm_m2": 24.6, "lowest_plasma_frequency_eV": 1.49, "highest_plasma_frequency_eV": 1.93, "resistivity_times_mean_free_path_along_best_axis_1e-16_ohm_m2": 21.8, "resistivity_times_mean_free_path_along_worst_axis_1e-16_ohm_m2": 32.2}, "ground_state": {"method": "r²SCAN", "program": "dft", "energy_above_hull_meV_per_atom": 81, "magnetic_order": "antiferromagnetic"}, "notes_on_the_results": {"notes": ["The plasma frequency is 1.93 eV along b, 1.89 at 17° from c and 1.49 at 17° from the normal to the bc plane, with a root mean square of 1.78. On their own k-mesh, these sums have 0.92 states per eV and atom at the Fermi level.", "The resistivity times λ is 21.8 × 10⁻¹⁶ Ω m² along b, 22.2 at 18° from c and 32.2 at 18° from the normal to the bc plane, with a harmonic mean of 24.6."]}, "run_times": {"this_property": ["r²SCAN single point with band energies, 11 runs (20 atoms, 288 k-points, spin-polarised): from 35 s (bands at 75 k-points) to 4.2 min (bands at 320 k-points) on 16 vCPUs, summing to 26 min.", "BoltzTraP2, band interpolation and Boltzmann transport, 4 runs (20 atoms, 26 bands): from 6 s (501 irreducible k-points) to 17 s (1,301 irreducible k-points) on 4 vCPUs (AMD EPYC), summing to 37 s.", "Together these used 6.9 vCPU-hours."]}}